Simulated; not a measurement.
{"formula": "Ba2Ta2O7", "space_group": "Imma", "property": "large polarons", "method": {"name": "r²SCAN, by Fröhlich's model and Feynman's solution of it, from the band masses, the Born charges and the vibrations at Γ", "program": "dft", "known_error": "In our tests on six simple semiconductors and halides, the electrons' coupling lay within 20% of the value that follows from measurements in five (listed by Devreese, arXiv:cond-mat/0004497) and was half of it in CuCl (whose measured phonon we took from memory), and holes, edges of d or f bands and compounds of Pb, Bi or Po weren't tested."}, "notes": ["Spin–orbit coupling is left out. Where an edge is made of the levels of Ta, other than s levels, it can change that carrier's mass severalfold, and the other values change with the mass.", "Masses are in electron masses, at the polar phonons' energy from each band edge, and α is the Fröhlich coupling. The model leaves out short-range forces, which can trap a carrier whatever its α.", "Here k is in the reciprocal vectors of the cell that is given.", "The remaining notes are on the crystal's structure and ground state.", "In a wide-gap oxide of Ti, V, Nb, Ta, Mo or W, the gap in r²SCAN is typically 0 to 15% below the measured edge of absorption, by our tests.", "With spin–orbit coupling a gap in r²SCAN is usually too narrow, so it needn't be nearer the real one than the gap without."], "caution": "Some of these results are doubtful; see the notes after them.", "values": {"electron_frohlich_coupling": null, "electron_polaron_binding_meV": null, "electron_polaron_mass_m_e": null, "hole_frohlich_coupling": null, "hole_polaron_binding_meV": null, "hole_polaron_mass_m_e": null, "mean_longitudinal_polar_phonon_meV": null}, "structure": {"cell": {"a": 7.647, "b": 10.698, "c": 7.971}, "sites": [["Ba", "4a", 0, 0, 0], ["Ba", "4c", 0.25, 0.25, 0.25], ["Ta", "4b", 0, 0, 0.5], ["Ta", "4d", 0.25, 0.25, 0.75], ["O", "4e", 0, 0.25, 0.8358], ["O", "8h", 0, 0.0906, 0.2901], ["O", "16j", 0.1895, 0.1187, 0.5821]], "relaxed_in": "r²SCAN", "starting_structure": "a calculated one from the Materials Project"}, "ground_state": {"method": "r²SCAN", "program": "dft", "energy_above_hull_meV_per_atom": 52, "magnetic_order": "none"}, "notes_on_the_results": {"notes": ["A vibration at Γ is imaginary, at 37i cm⁻¹, so the crystal would distort. That vibration's kinetic energy is 68% Ta and 24% Ba.", "ε∞ is 4.54. What follows is for the undistorted crystal, and leaves out any vibration that stays imaginary with the long wave's own field. By the others, 1/ε∞ − 1/ε₀, as a mean over directions, is 0.221. The longitudinal polar modes that screen most lie between 25 and 89 meV. One mean stands for them only roughly. Of all this, only ε∞ counts as a value.", "Electrons, at Γ: the conductivity mass is 0.71, and α uses ⟨√m⟩² = 0.72. Summed over the polar modes, α is 2.94, and with a mean phonon of 62 meV the length √(ħ/2mω) is 9.3 Å. The polaron is bound by 188 meV, and its mass is 1.3. None of these numbers for the electrons counts as a value, since the crystal would distort.", "Holes, at the zone-boundary point k = (0.5, 0, 0.5): the conductivity mass is 2.0, and α uses ⟨√m⟩² = 2.1. Summed over the polar modes, α is 5.06, and with a mean phonon of 62 meV the length √(ħ/2mω) is 5.4 Å. The polaron is bound by 337 meV, and its mass is 10. With the band's anisotropy, the coupling is taken to add to the polaron's mass as α = 5.52 would in a round band. By direction and band, the masses run from about 1.5 to 5.1 or more, so one mass stands for them only roughly. The polaron's mass is unsure, since at so strong a coupling it rises steeply with any error in α, and the carrier may trap itself. Another valley at a point near k = (0, 0.36, 0.28), 0.08 eV further from the gap, is left out. None of these numbers for the holes counts as a value, since the crystal would distort.", "The remaining notes are on the crystal's structure and ground state.", "Another structure of this formula, one from the Materials Project in space group Cmcm, lies 38 meV per atom below the crystal."]}, "run_times": {"this_property": ["r²SCAN DFPT Γ-point phonons, permittivity and Born charges with their ground state (22 atoms, 3×3×3 k-mesh, further k-points of its own for the field's response): 51 s on 16 vCPUs (Intel Xeon).", "r²SCAN DFPT Γ-point phonons with their ground state (22 atoms, 5×5×5 k-mesh): 1.9 min on 16 vCPUs (Intel Xeon).", "r²SCAN single point with band energies, 2 runs (22 atoms, 3×3×3 k-mesh): 13 s (bands at 56 k-points) and 20 s (bands at 105 k-points) on 16 vCPUs.", "r²SCAN single point with band energies, 3 runs (22 atoms, 3×3×3 k-mesh): from 7 s (bands at 10 k-points) to 8 s (bands at 15 k-points) on 4 vCPUs (AMD EPYC), summing to 22 s.", "Together these used 53 vCPU-minutes."]}}